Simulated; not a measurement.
{"formula": "MgO", "crystal": "MgO", "space_group": "Fm-3m", "property": "how much a point defect lowers the lattice thermal conductivity", "of": {"defect": "Y on Mg's site", "site": "4a (0, 0, 0)", "charge": 1, "unpaired_electrons": 0, "guest's_distance_from_that_site_in_r²SCAN_Å": 0.0, "masses_amu": {"Y": 88.9, "Mg": 24.3}, "1e20_per_cm3_as_percent_of_the_atoms": 0.092}, "series": ["Defects on Mg's site in MgO, at a charge of +1, as scatterers of heat", "Y on Mg's site in MgO, at each charge, as a scatterer of heat", "Y on Mg's site in different crystals, at a charge of +1, as a scatterer of heat"], "method": {"programs": "VASP 6.6.1 for the forces, phono3py 4.13 for three-phonon scattering and the Boltzmann equation, FourPhonon 1.3 for four-phonon scattering, and our own scripts for the sum over the three lowest branches, isotope scattering (by Tamura's formula), relaxations, force constants and T-matrix", "steps": ["The defect's spin and starting structure were taken from a separate search of ours in VASP, among several structures. By that search's energies in r²SCAN, set against HSE06's band edges, this is its stable charge for Fermi levels from 0 to 6.03 eV above the valence-band top, in a gap of 6.54 eV.", "It was relaxed in r²SCAN in supercells of 64 and 216 sites, and from r²SCAN's structure in HSE06 and in PBEsol in 64, each at that method's own lattice constants, in a uniform background charge. Since one k-point can distort a defect in the small supercell, r²SCAN relaxed it there with 4 symmetric ones, and the force that one alone then leaves was taken out of the other two methods' relaxations. Its distances and stretching constants are given for the large supercell in r²SCAN, and for the small one in the other two.", "In each of those, force constants were calculated for the guest and its first neighbours, and for any far-moved or spin-bearing atoms and their neighbours, by moves of ±0.02 Å, with symmetry used for equivalent atoms. In r²SCAN's small supercell that was done for the nearest 19 atoms, out to about the second neighbours, and every method takes the outer ones' part from there. HSE06 and PBEsol take the change from the small supercell to the large one from r²SCAN. Further out, to about 8 Å, the change in the force constants comes from the defect's strain and the pure crystal's third-order constants.", "Each phonon's rate of scattering is the T-matrix's, which holds to all orders for one defect in an endless crystal (after Mingo and others, 2010). It's averaged over the defect's orientations, multiplied by the concentration, and added to the phonon's other rates. A rate that is given for a frequency is a weighted mean over the phonons within about 12% of it, each scaled to it as the fourth power (or within about 20% and as the square, for the pure crystal's). So near a sharp resonance it can be far from the rate at that very frequency. Mass and bonds interfere, so their separate parts don't add up to the whole. A resonance here is a frequency at which one scattering channel's phase shift rises through an odd multiple of π/2, where that channel scatters as strongly as it can. It may be sharp or very broad, and is counted only if the shift goes on by at least 0.1π before it falls back. The shifts are found with the crystal's spectrum smoothed over about 0.2% of its highest frequency, so a resonance that needs a sharper feature of that spectrum, such as a flat band's edge, isn't counted. In 200 tests on coarser grids of frequencies and wavevectors, 96% gave the same result within 3%. In the others the lowest resonance moved by up to 60%, or was found on only one grid.", "The pure crystal was relaxed in each method, at 0 K and with no thermal expansion. HSE06's was relaxed in r²SCAN with the hybrid's change in the forces and stress added, as found in a supercell of 64 atoms.", "Its harmonic force constants come from moving each atom by ±0.02 Å, in r²SCAN in a supercell of 216 atoms. HSE06's and PBEsol's are those, plus the method's own difference from r²SCAN in 64 atoms. Each supercell has one k-point, away from Γ, and a cutoff of 420 eV. The dipoles' long-range part has VASP's Born charges in PBEsol, and the electronic permittivity in r²SCAN from our DFT code. It's multiplied by 1.01 in HSE06 and 0.92 in PBEsol, as fitted to their distant force constants.", "Its third- and fourth-order constants were fitted to the forces in small, randomly shaken supercells, in r²SCAN and in PBEsol. HSE06 has no fit of its own. It takes r²SCAN's, with the third order multiplied by 0.98, the ratio of the two methods' cubic forces in one shaken supercell.", "The conductivity is the lattice's alone, with three-phonon, four-phonon and natural isotope scattering, and is a mean over directions unless one is named. Relaxation times were summed over a mesh of 29,791 wavevectors, except in the three lowest branches, which our own script summed over 6,000 distinct ones that crowd towards Γ. There the three- and four-phonon rates are interpolated, with the three-phonon ones near Γ calculated on meshes two and four times as fine. For longer waves than were calculated, both are taken to fall as the square of the frequency. What the full solution of the Boltzmann equation adds to the relaxation times' result was taken from a mesh of 9,261 wavevectors, and the tunnelling between branches was added."], "known_error": "This method missed our pass mark against measurements at 300 K. For 11 impurities that give few free carriers, r²SCAN's added thermal resistivity is typically off by a factor of 1.6, either way, where the mark was 1.5. The worst three are off by 2.5 to 3, and the conductivity itself typically by 22%. Of 21 pairs of their samples that differ clearly, 15 are in the right order. A twelfth impurity gave no result. No oxide is in that check. It's much worse for dopants that give free carriers. For five in Si, 3C-SiC and GaN, the measured added resistivity is typically four times r²SCAN's, and can be far more, probably because the carriers' own scattering is left out. So these values aren't those of a crystal with that many free carriers. The change in the force constants is cut off beyond the nearest atoms, in every method alike. Against r²SCAN's own forces for a frozen sound wave, on ten dopants, that put the bonds' part of the scattering off by about 10% in the middle of the acoustic band, and by a typical factor of 1.5 (2.7 at worst) at the lowest frequencies tested, either way. Against published calculations of 12 defects, r²SCAN's added resistivity is within 40% for nine. For three shallow dopants it's about two to four times smaller than theirs, which we haven't explained."}, "results": {"r²SCAN": {"mean_conductivity_at_300_K_without_free_carriers_W_per_m_K": {"pure": 50.4, "1e17 per cm³": 50.3, "1e18 per cm³": 50.1, "1e19 per cm³": 47.9, "1e20 per cm³": 36.7, "1e21 per cm³": 17.3}, "defects_per_cm3_that_lower_it_by": {"a tenth": 2.3e+19, "half": 3.8e+20}, "with_1e20_defects_per_cm3": {"fall_at_300_K_percent": 27, "added_thermal_resistivity_at_300_K_m_K_per_kW": 7.4, "conductivity_at_300_K_with_part_of_the_scattering_W_per_m_K": {"the change of mass alone": 41.5, "the change of the bonds alone": 41.8}, "other_conductivities_W_per_m_K": {"at 200 K": {"pure": 81.8, "with_defects": 52.2}, "at 400 K": {"pure": 36.0, "with_defects": 28.4}, "at 600 K": {"pure": 22.3, "with_defects": 19.1}, "with boundaries that limit free paths to 20 nm, at 300 K": {"pure": 19.7, "with_defects": 16.1}, "with boundaries that limit free paths to 100 nm, at 300 K": {"pure": 32.9, "with_defects": 24.2}, "with boundaries that limit free paths to 1000 nm, at 300 K": {"pure": 44.2, "with_defects": 31.5}}, "below_which_half_of_the_heat_is_carried_by_relaxation_times_at_300_K": {"frequency_THz": {"pure": 6.9}, "free_path_nm": {"pure": 33}}, "mean_scattering_rates_of_phonons_at_300_K_per_ns": {"2 THz": {"by_the_defects": 0.65, "by_their_mass_alone": 0.88, "by_their_bonds_alone": 0.11, "in_the_pure_crystal": 55}, "3 THz": {"by_the_defects": 3.9, "by_their_mass_alone": 7.9, "by_their_bonds_alone": 0.64, "in_the_pure_crystal": 140}, "4 THz": {"by_the_defects": 24, "by_their_mass_alone": 76, "by_their_bonds_alone": 2.6, "in_the_pure_crystal": 300}, "6 THz": {"by_the_defects": 180, "by_their_mass_alone": 110, "by_their_bonds_alone": 17, "in_the_pure_crystal": 330}, "8 THz": {"by_the_defects": 90, "by_their_mass_alone": 32, "by_their_bonds_alone": 78, "in_the_pure_crystal": 370}, "12 THz": {"by_the_defects": 180, "by_their_mass_alone": 20, "by_their_bonds_alone": 180, "in_the_pure_crystal": 540}}}, "lowest_resonance": {"frequency_THz": 5.6}, "the_guest's_neighbours": [{"to": "6 O", "distance_Å": 2.19, "stretching_constant_eV_per_Å2": 6.8}], "Mg's_neighbours_in_the_pure_crystal": [{"to": "6 O", "distance_Å": 2.1, "stretching_constant_eV_per_Å2": 1.4}], "principal_stiffnesses_against_moving_that_atom_alone_eV_per_Å2": {"Y": [24.1, 24.1, 24.1], "Mg in the pure crystal": [12.3, 12.3, 12.3]}}, "HSE06": {"mean_conductivity_at_300_K_without_free_carriers_W_per_m_K": {"pure": 51.2, "1e17 per cm³": 51.2, "1e18 per cm³": 50.9, "1e19 per cm³": 48.6, "1e20 per cm³": 37.1, "1e21 per cm³": 17.4}, "defects_per_cm3_that_lower_it_by": {"a tenth": 2.3e+19, "half": 3.7e+20}, "with_1e20_defects_per_cm3": {"fall_at_300_K_percent": 28, "added_thermal_resistivity_at_300_K_m_K_per_kW": 7.5, "conductivity_at_300_K_with_part_of_the_scattering_W_per_m_K": {"the change of mass alone": 42.2, "the change of the bonds alone": 42.5}, "other_conductivities_W_per_m_K": {"at 200 K": {"pure": 83.3, "with_defects": 52.8}, "at 400 K": {"pure": 36.7, "with_defects": 28.7}, "at 600 K": {"pure": 22.6, "with_defects": 19.3}, "with boundaries that limit free paths to 20 nm, at 300 K": {"pure": 19.8, "with_defects": 16.0}, "with boundaries that limit free paths to 100 nm, at 300 K": {"pure": 33.2, "with_defects": 24.2}, "with boundaries that limit free paths to 1000 nm, at 300 K": {"pure": 44.8, "with_defects": 31.6}}, "below_which_half_of_the_heat_is_carried_by_relaxation_times_at_300_K": {"frequency_THz": {"pure": 6.8}, "free_path_nm": {"pure": 34}}, "mean_scattering_rates_of_phonons_at_300_K_per_ns": {"2 THz": {"by_the_defects": 0.62, "by_their_mass_alone": 0.9, "by_their_bonds_alone": 0.059, "in_the_pure_crystal": 53}, "3 THz": {"by_the_defects": 4.0, "by_their_mass_alone": 8.2, "by_their_bonds_alone": 0.54, "in_the_pure_crystal": 130}, "4 THz": {"by_the_defects": 25, "by_their_mass_alone": 79, "by_their_bonds_alone": 2.4, "in_the_pure_crystal": 290}, "6 THz": {"by_the_defects": 180, "by_their_mass_alone": 110, "by_their_bonds_alone": 16, "in_the_pure_crystal": 330}, "8 THz": {"by_the_defects": 97, "by_their_mass_alone": 31, "by_their_bonds_alone": 83, "in_the_pure_crystal": 370}, "12 THz": {"by_the_defects": 180, "by_their_mass_alone": 20, "by_their_bonds_alone": 180, "in_the_pure_crystal": 540}}}, "lowest_resonance": {"frequency_THz": 5.6}, "the_guest's_neighbours": [{"to": "6 O", "distance_Å": 2.18, "stretching_constant_eV_per_Å2": 6.6}], "Mg's_neighbours_in_the_pure_crystal": [{"to": "6 O", "distance_Å": 2.1, "stretching_constant_eV_per_Å2": 1.3}], "principal_stiffnesses_against_moving_that_atom_alone_eV_per_Å2": {"Y": [24.0, 24.0, 24.0], "Mg in the pure crystal": [12.3, 12.3, 12.3]}}, "PBEsol": {"mean_conductivity_at_300_K_without_free_carriers_W_per_m_K": {"pure": 50.5, "1e17 per cm³": 50.5, "1e18 per cm³": 50.3, "1e19 per cm³": 48.0, "1e20 per cm³": 36.3, "1e21 per cm³": 16.6}, "defects_per_cm3_that_lower_it_by": {"a tenth": 2.2e+19, "half": 3.5e+20}, "with_1e20_defects_per_cm3": {"fall_at_300_K_percent": 28, "added_thermal_resistivity_at_300_K_m_K_per_kW": 7.8, "conductivity_at_300_K_with_part_of_the_scattering_W_per_m_K": {"the change of mass alone": 41.6, "the change of the bonds alone": 41.7}, "other_conductivities_W_per_m_K": {"at 200 K": {"pure": 81.1, "with_defects": 50.9}, "at 400 K": {"pure": 36.2, "with_defects": 28.2}, "at 600 K": {"pure": 22.3, "with_defects": 19.0}, "with boundaries that limit free paths to 20 nm, at 300 K": {"pure": 20.0, "with_defects": 16.2}, "with boundaries that limit free paths to 100 nm, at 300 K": {"pure": 33.5, "with_defects": 24.4}, "with boundaries that limit free paths to 1000 nm, at 300 K": {"pure": 44.8, "with_defects": 31.5}}, "below_which_half_of_the_heat_is_carried_by_relaxation_times_at_300_K": {"frequency_THz": {"pure": 6.9}, "free_path_nm": {"pure": 30}}, "mean_scattering_rates_of_phonons_at_300_K_per_ns": {"2 THz": {"by_the_defects": 0.71, "by_their_mass_alone": 0.99, "by_their_bonds_alone": 0.067, "in_the_pure_crystal": 55}, "3 THz": {"by_the_defects": 4.7, "by_their_mass_alone": 9.2, "by_their_bonds_alone": 0.56, "in_the_pure_crystal": 150}, "4 THz": {"by_the_defects": 33, "by_their_mass_alone": 94, "by_their_bonds_alone": 2.4, "in_the_pure_crystal": 290}, "6 THz": {"by_the_defects": 160, "by_their_mass_alone": 99, "by_their_bonds_alone": 16, "in_the_pure_crystal": 310}, "8 THz": {"by_the_defects": 92, "by_their_mass_alone": 28, "by_their_bonds_alone": 84, "in_the_pure_crystal": 350}, "12 THz": {"by_the_defects": 190, "by_their_mass_alone": 19, "by_their_bonds_alone": 190, "in_the_pure_crystal": 550}}}, "lowest_resonance": {"frequency_THz": 5.4}, "the_guest's_neighbours": [{"to": "6 O", "distance_Å": 2.18, "stretching_constant_eV_per_Å2": 6.3}], "Mg's_neighbours_in_the_pure_crystal": [{"to": "6 O", "distance_Å": 2.1, "stretching_constant_eV_per_Å2": 1.3}], "principal_stiffnesses_against_moving_that_atom_alone_eV_per_Å2": {"Y": [22.7, 22.7, 22.7], "Mg in the pure crystal": [11.8, 11.8, 11.8]}}}, "agreement": "At 300 K, 1e20 of these defects per cm³ lower the mean conductivity by 27% in r²SCAN, 28% in HSE06 and 28% in PBEsol. So the methods agree closely on the added resistivity, whose largest value is 1.05 times the smallest. Beside that of the Mg that it replaces, the guest's mean stiffness is 95% higher in r²SCAN, 95% higher in HSE06 and 92% higher in PBEsol. In every method the changes of mass and of the bonds scatter about equally. The lowest resonance is at 5.6 THz in r²SCAN, 5.6 THz in HSE06 and 5.4 THz in PBEsol.", "structure": {"host": {"cell_in_Å": {"r²SCAN": {"a": 4.193}, "HSE06": {"a": 4.197}, "PBEsol": {"a": 4.208}}, "sites_in_r²SCAN": [["Mg", "4a", 0.0, 0.0, 0.0], ["O", "4b", 0.5, 0.5, 0.5]], "starting_structure": "a measured one from the Crystallography Open Database"}, "the_guest's_place_in_r²SCAN_as_fractions_of_the_cell": [0.0, 0.0, 0.0], "nearby_atoms_in_r²SCAN_in_Å_from_the_guest_with_x_along_a_and_y_in_the_plane_of_a_and_b": [["Y", 0.0, 0.0, 0.0], ["O", 0.0, 0.0, 2.19], ["O", 0.0, 2.19, 0.0], ["O", -2.19, 0.0, 0.0], ["O", 2.19, 0.0, 0.0], ["O", 0.0, -2.19, 0.0], ["O", 0.0, 0.0, -2.19], ["Mg", 2.16, 2.16, 0.0], ["Mg", -2.16, -2.16, 0.0], ["Mg", -2.16, 0.0, -2.16], ["Mg", 0.0, 2.16, -2.16], ["Mg", 2.16, 0.0, 2.16], ["Mg", 0.0, -2.16, 2.16], ["Mg", 2.16, -2.16, 0.0], ["Mg", 0.0, -2.16, -2.16], ["Mg", 2.16, 0.0, -2.16], ["Mg", -2.16, 2.16, 0.0], ["Mg", -2.16, 0.0, 2.16], ["Mg", 0.0, 2.16, 2.16]]}, "notes": {"on all the methods": ["These values are for this defect alone, spread at random, with no clusters or precipitates. The higher concentrations may be far more than the crystal can dissolve.", "A charged defect comes with free carriers or with other defects that balance its charge, and their own scattering is left out, as is any heat that carriers conduct. For a shallow dopant, the free carriers can scatter more than the dopant does.", "The charge's pull on the ions is included only within the supercell. In 16 tests in r²SCAN, carrying it on to 11 Å by Coulomb's law typically raised the added resistivity by about 10% (from −4 to +21%), so it's probably a little low here, unless other charges screen that pull. The rates at the lowest frequencies typically rose by half, and at most nearly threefold, while some others fell. In 56 more tests it moved the lowest resonance by over 10% in about a tenth, and at most by a factor of two.", "Spin–orbit coupling is left out.", "In r²SCAN, the added resistivity at 1e20 per cm³ changes by 0.8% without the finest mesh of wavevectors, by relaxation times, and by 2.1% if the second neighbours' own force constants come from the strain alone.", "The pure crystal's own force constants and scattering rates were calculated once beforehand, in 138 core-hours, which the runs below leave out.", "VASP prints its BRMIX warning once in a charged cell's first, rough run, since that starts from neutral atoms' density. That one is harmless."]}, "run_times": ["r²SCAN relaxation in VASP, 2 runs (64 to 216 atoms): 366 to 1,732 s each on 32 vCPUs (AMD EPYC, Intel Xeon).", "r²SCAN relaxation in VASP (64 atoms): 53 s on 16 vCPUs (AMD EPYC).", "r²SCAN force constants in VASP (64 atoms): 425 s on 16 vCPUs (AMD EPYC).", "the change in the force constants, and the supercell's stability, 4 runs: 1 to 2 s each on 4 vCPUs (Intel Xeon).", "r²SCAN force constants in VASP (216 atoms): 2,282 s on 32 vCPUs (AMD EPYC).", "the T-matrix, and the Boltzmann equation in phono3py, 3 runs: 320 to 463 s each on 16 vCPUs (AMD EPYC, Intel Xeon).", "the scattering's phase shifts, for any resonances, 3 runs: 71 to 76 s each on 16 vCPUs (AMD EPYC, Intel Xeon).", "HSE06 relaxation in VASP (64 atoms): 398 s on 16 vCPUs (AMD EPYC).", "HSE06 force constants in VASP (64 atoms): 1,029 s on 16 vCPUs (AMD EPYC).", "PBEsol relaxation in VASP (64 atoms): 69 s on 16 vCPUs (AMD EPYC).", "PBEsol force constants in VASP (64 atoms): 140 s on 16 vCPUs (Intel Xeon)."]}